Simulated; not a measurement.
{"material": "Ruddlesden–Popper Sr₅Ti₄O₁₃, as a (001) film at +0.5% biaxial strain", "wanted": "its permittivity, soft modes and gap, as a capacitor's dielectric", "series": ["Ruddlesden–Popper Sr₅Ti₄O₁₃, as a (001) film under biaxial strain: the strain changes", "Ruddlesden–Popper Srₙ₊₁TiₙO₃ₙ₊₁, as a (001) film at +0.5% biaxial strain: n changes"], "method": "Plane-wave PAW DFT in VASP 6.6.1 (a patched build, r10), at 0 K and without spin, in a neutral periodic cell, Sr₁₀Ti₈O₂₆. It has a cutoff of 600 eV, mostly the GW potentials, a correction for Pulay stress, and 16 k-points, moved a quarter of a step off Γ. The learned potential PET-MAD searched for distortions from 33 shaken starts, and PBEsol relaxed its lowest 2 minima and went on from the lowest. Each functional relaxed the atoms and the lattice itself, and went on downhill wherever a vibration at Γ was unstable, alone or with a strain, whose stiffness was taken from the learned potential. So only distortions with this cell's period were tried. The film is a bulk cell with no surfaces, which can stretch and shear out of its plane. Its strain is counted from the stress-free cell's lattice in the same functional, made tetragonal at its own volume, and is positive in tension. Force constants are by central differences: along all 129 directions in PBEsol, and along the soft and polar ones (29 in r²SCAN+rVV10 and 33 in the LDA) in the others, with PBEsol's between the rest. Optical permittivities and Born charges are by perturbation theory, which VASP doesn't have for meta-GGAs. So each permittivity that is labelled r²SCAN+rVV10 has that functional's structure and forces, but PBEsol's optical part and Born charges on that structure. For fields of 1 MV/cm, the atoms are relaxed at fixed strain under the field's forces on their zero-field Born charges, with the symmetry that the field leaves. Gaps are on a finer mesh through Γ. A hybrid's is for the r²SCAN+rVV10 structure, as PBEsol's gap there plus the hybrid's change from it on a coarse mesh. The dielectric-dependent hybrid is PBE0 with its share of exact exchange set to 1 over PBEsol's mean optical permittivity there.", "definitions": "Permittivities are relative and at fixed strain, for one domain with classical ions at 0 K, and have no part from moving walls, hopping defects or carriers. a, b and c are the conventional axes of the ideal Ruddlesden–Popper structure, as this cell deforms them. Where it shears them, values along a, b and c are along the three perpendicular directions that lie nearest to them. A mean is a third of the trace. A numerical range is for every force constant being 0.1 eV/Å² stiffer or softer, and a permittivity is given as over a value where a direction that carries a dipole is too flat to resolve. The permittivity between two fields is the change in electric displacement over the change in field, each applied to the relaxed cell. An axis's soft mode is the lowest transverse vibration that gives at least a tenth of the ions' permittivity along it, or else the one that gives most. Where several give about a tenth, a slight change in the forces can change which that is. Even with no strain, a film's plane can split equal vibrations, and so their share. A negative frequency is an imaginary one. A polar distortion is one that allows a polarisation which the ions on their ideal sites wouldn't, and may be only a dopant's off-centring. Shifts are from the nearest ideal sites, less the anions' mean shift. Their polarisation has no part from the electrons, and includes that of the atoms that move around a dopant or vacancy, which isn't ferroelectricity. Space groups hold within 0.012 Å, and coordinations are Hoppe's effective ones. A cell's framework is the bonds of the cations on Ti's sites, up to 1.3 times each one's mean length. The cell counts as its phase while it keeps most of the ideal framework's bonds, gains few others, and keeps roughly its shape, so it may be tilted, distorted, or rebuilt around a dopant.", "known_errors": ["Against measurements, where the first method is judged by marks that were set beforehand. In these checks alone, a cell with any polar distortion counts as having a 1/ε of 0, since none of the measured crystals is ferroelectric.", "1/ε of titanates and KTaO₃ at room temperature, in r²SCAN+rVV10, PBEsol and the LDA: 5 values are off by a mean 46%, 61% and 32%, or with signs −43%, −61% and −12% (mark 20%). That misses. Scored again afterwards, with each polar cell's own permittivity: 5 values are off by a mean 36%, 42% and 32%, or with signs −33%, −41% and −12%.", "1/ε of rutile, titanates and BaZrO₃ under 50 K, in r²SCAN+rVV10, PBEsol and the LDA: 6 values are off by a mean 32%, 49% and 31%, or with signs −27%, −49% and −2.7% (mark 20%). That misses.", "1/ε between undoped oxides or their axes, in r²SCAN+rVV10, PBEsol and the LDA: 20 changes are off by 23%, 24% and 26% of their mean size (mark 50%); the sign is right in 20, 20 and 20 of 20 (mark 80%). That passes. Scored again afterwards, with each polar cell's own permittivity: 20 changes are off by 24%, 26% and 26% of their mean size; the sign is right in 20, 19 and 20 of 20.", "Whether a crystal, alloy or strained film is ferroelectric when cold, in r²SCAN+rVV10, PBEsol and the LDA: it's right in 17, 15 and 17 of 19 (mark 80%). That passes.", "Anatase's soft mode under strain, with no measurement on strained rutile, in r²SCAN+rVV10, PBEsol and the LDA: 3 changes are off by 113%, 121% and 62% of their mean size (mark 50%); the sign is right in 3, 3 and 3 of 3 (mark 100%). That misses.", "SrTiO₃'s permittivity between ±1 MV/cm at room temperature, from a fit that is probably extrapolated, and which of two directions in rutile a field lowers more, in r²SCAN+rVV10, PBEsol and the LDA: 1 value is off by 39%, 54% and 17%, or with signs 39%, 54% and 17% (mark 30%); the sign is right in 1, 1 and 1 of 1 (mark 100%). That misses.", "Undoped oxides' soft modes at room temperature, in r²SCAN+rVV10, PBEsol and the LDA: 11 values are off by a mean 17%, 27% and 15%, or with signs −14%, −27% and −9% (mark 15%). That misses.", "Lattice constants from rutile to RuO₂, IrO₂ and SnO₂, in r²SCAN+rVV10, PBEsol and the LDA: 6 changes are off by 10%, 17% and 16% of their mean size (mark 20%); the sign is right in 6, 6 and 6 of 6 (mark 100%). That passes.", "Undoped oxides' lattice constants at room temperature, in r²SCAN+rVV10, PBEsol and the LDA: 12 values are off by a mean 0.2%, 0.3% and 1.2%, or with signs −0.2%, −0.3% and −1.2% (mark 0.5%). That passes.", "Undoped oxides' optical permittivity, which for the first method is PBEsol's on its structure, in r²SCAN+rVV10, PBEsol and the LDA: 7 values are off by a mean 15%, 16% and 15%, or with signs 15%, 16% and 15% (mark 10%). That misses.", "Undoped oxides' gaps, mostly optical ones, in HSE06, the dielectric-dependent hybrid, r²SCAN+rVV10, PBEsol and the LDA: 18 values are off by a mean 8%, 6%, 29%, 42% and 40%, or with signs −2.6%, 3.0%, −29%, −42% and −40% (mark 10%); 11 changes are off by 38%, 20%, 38%, 48% and 43% of their mean size (mark 50%); the sign is right in 10, 11, 10, 9 and 10 of 11 (mark 80%). That passes.", "A ferroelectric cell's permittivity is that of one frozen domain. So a dopant or strain that makes it more polar can lower it here, and yet raise it at room temperature, by bringing the Curie point nearer. No such permittivity has a check against measurements.", "A finer k-mesh moved a soft mode's force constant by up to 0.1 eV/Å² in rutile, anatase and SrTiO₃, which is about 3% of a permittivity of 100, and 30% of one of 1,000. Equivalent axes can differ by as much. Four cases were repeated whole on finer meshes, which moved their gaps by under 1%.", "In the first 63 repeats in Quantum ESPRESSO, with other potentials, PBEsol's 1/ε differed by a median 3%. Soft crystals differed more: KTaO₃'s permittivity was about 330 here and 2,500 there, and BaO's 109 and 75.", "The learned potential slightly favours polar forms. Of the first 135 cells that were searched again from another seed, two ended lower, by 1 and 4 meV per formula unit. "], "doubts": ["Some of these results are doubtful; see the notes after them."], "static_permittivity_normal_to_the_film": {"r²SCAN+rVV10": 45.0, "PBEsol": 47.1, "LDA": 42.3}, "static_permittivity_along_a_b_c": {"r²SCAN+rVV10": [680, 680, 45.0], "PBEsol": [329, 329, 47.1], "LDA": [600, 600, 42.3]}, "mean_static_permittivity": {"r²SCAN+rVV10": 468, "PBEsol": 235, "LDA": 413}, "principal_static_permittivities": {"r²SCAN+rVV10": [45.0, 482, 880], "PBEsol": [47.1, 256, 402], "LDA": [42.1, 520, 670]}, "optical_permittivity_along_a_b_c": {"PBEsol on the r²SCAN+rVV10 structure": [5.84, 5.84, 5.67], "PBEsol": [5.78, 5.78, 5.66], "LDA": [5.87, 5.87, 5.7]}, "normal to the film": {"static_permittivity's_numerical_range": {"r²SCAN+rVV10": [44.3, 45.8], "PBEsol": [46.2, 48.2], "LDA": [41.5, 43.1]}, "permittivity_between_fields_of_±1_MV_per_cm": {"r²SCAN+rVV10": 45.0, "PBEsol": 47.0, "LDA": 42.3}, "polarisation_gained_in_each_field_uC_per_cm2": {"r²SCAN+rVV10": [3.89, 3.89], "PBEsol": [4.06, 4.08], "LDA": [3.65, 3.65]}, "energy_stored_in_each_field_J_per_cm3": {"r²SCAN+rVV10": [1.95, 1.95], "PBEsol": [2.02, 2.04], "LDA": [1.83, 1.83]}}, "soft_mode_along_a_b_c_per_cm": {"r²SCAN+rVV10": [43, 43, 172], "PBEsol": [37, 37, 169], "LDA": [44, 44, 174]}, "its_share_of_the_ions'_permittivity": {"r²SCAN+rVV10": [0.54, 0.54, 0.12], "PBEsol": [0.12, 0.12, 0.1], "LDA": [0.43, 0.43, 0.13]}, "the_cell's_lowest_and_highest_optical_vibration_per_cm": {"PBEsol": [28, 813]}, "gap_eV": {"r²SCAN+rVV10": 2.22, "PBEsol": 1.84, "LDA": 1.85, "HSE06": 3.35, "dielectric-dependent hybrid": 3.37}, "dielectric-dependent_hybrid's_share_of_exact_exchange": 0.173, "space_group": {"r²SCAN+rVV10": "Ccc2, with a polar distortion", "PBEsol": "Cc, with a polar distortion", "LDA": "C2/c"}, "a_b_c_A": {"r²SCAN+rVV10": [3.912, 3.912, 35.764], "PBEsol": [3.905, 3.905, 35.69], "LDA": [3.867, 3.867, 35.369]}, "angles_deg": {"r²SCAN+rVV10": [90.0, 90.0, 90.0], "PBEsol": [90.0, 90.0, 90.0], "LDA": [89.9, 90.1, 90.0]}, "volume_per_formula_unit_A3": {"r²SCAN+rVV10": 273.69, "PBEsol": 272.15, "LDA": 264.46}, "mean_polar_shift_of_Ti_along_a_b_c_A": {"r²SCAN+rVV10": [-0.022, 0.022, 0.0], "PBEsol": [-0.038, 0.038, 0.0], "LDA": [0.0, 0.0, 0.0]}, "polarisation_of_the_ions'_shifts_by_formal_charges_uC_per_cm2": {"r²SCAN+rVV10": 4.2, "PBEsol": 7.4, "LDA": 0.0}, "mean_angle_at_the_anions_that_join_octahedra_deg": {"r²SCAN+rVV10": 177.8, "PBEsol": 174.4, "LDA": 174.0}, "as_a_film": {"normal_along_a_b_c": [0.0, 0.0, 1.0], "mean_stress_in_the_plane_GPa": {"r²SCAN+rVV10": 1.5, "PBEsol": 1.2, "LDA": 1.4}, "energy_over_the_stress-free_cell_meV_per_formula_unit": {"r²SCAN+rVV10": 13.8, "PBEsol": 11.1, "LDA": 12.7}}, "what_explains_them_in_r²SCAN+rVV10": {"by_element": {"Sr": {"mean_bond_A": 2.719, "shortest_bond_A": 2.471, "coordination": 10.6, "largest_shift_A": 0.03, "mean_PBEsol_born_charge_along_a_b_c_e": [2.48, 2.48, 2.65]}, "Ti": {"mean_bond_A": 1.954, "shortest_bond_A": 1.924, "coordination": 6.0, "largest_shift_A": 0.06, "mean_PBEsol_born_charge_along_a_b_c_e": [7.08, 7.08, 6.46]}, "O": {"largest_shift_A": 0.06, "mean_PBEsol_born_charge_along_a_b_c_e": [-3.13, -3.13, -3.01]}}, "framework's_bonds": {"ideal": 48, "lost": 0, "new": 0}, "valence_edge": {"over_the_mean_potential_at_the_oxygen_cores_eV": 122.16, "elements'_shares": {"O": 0.99}}, "conduction_edge": {"over_the_mean_potential_at_the_oxygen_cores_eV": 124.38, "elements'_shares": {"Ti": 0.95}}}, "changes": {"from": "Ruddlesden–Popper Sr₅Ti₄O₁₃, as a (001) film at 0% biaxial strain", "1000 over the static permittivity normal to the film": {"r²SCAN+rVV10": 1.6, "PBEsol": 1.7, "LDA": 1.1, "methods_agree_on_the_sign": "yes"}, "1000 over the mean static permittivity": {"r²SCAN+rVV10": -0.4, "PBEsol": 3.5, "LDA": -2.4, "methods_agree_on_the_sign": "no"}, "the permittivity between fields of ±1 MV/cm normal to the film": {"r²SCAN+rVV10": -3.2, "PBEsol": -3.9, "LDA": -1.8, "methods_agree_on_the_sign": "yes"}, "the gap, in eV": {"r²SCAN+rVV10": -0.03, "PBEsol": 0.0, "LDA": 0.01, "HSE06": -0.03, "dielectric-dependent hybrid": -0.02, "methods_agree_on_the_sign": "too close to tell"}}, "r²SCAN+rVV10_structure": {"cell_A": [[3.912, 3.912, 0.0], [3.912, -3.912, 0.0], [-1.956, -1.956, -17.882]], "fractional_positions": {"Sr": "0.2126 0.4994 0.4253; 0.1077 0.4974 0.2157; 0.0000 0.4961 0.0000; 0.7126 0.9994 0.4253; 0.2874 0.9994 0.5747; 0.6079 0.9974 0.2157; 0.3921 0.9974 0.7843; 0.5000 0.9961 0.0000; 0.7874 0.4994 0.5747; 0.8923 0.4974 0.7843", "Ti": "0.3359 0.4983 0.6719; 0.4456 0.4945 0.8910; 0.1641 0.9983 0.3281; 0.8359 0.9983 0.6719; 0.0546 0.9945 0.1090; 0.9454 0.9945 0.8910; 0.6641 0.4983 0.3281; 0.5544 0.4945 0.1090", "O": "0.0867 0.2515 0.6739; 0.0872 0.7515 0.6739; 0.1999 0.2484 0.8913; 0.1914 0.7484 0.8913; 0.2817 0.5013 0.5635; 0.3913 0.5023 0.7825; 0.4137 0.2506 0.3261; 0.5863 0.2506 0.6739; 0.3003 0.2568 0.1087; 0.6997 0.2568 0.8913; 0.2183 0.0013 0.4365; 0.7817 0.0013 0.5635; 0.1088 0.0023 0.2175; 0.8912 0.0023 0.7825; 0.0000 0.0030 0.0000; 0.4124 0.7506 0.3261; 0.5876 0.7506 0.6739; 0.3085 0.7568 0.1087; 0.6915 0.7568 0.8913; 0.9128 0.7515 0.3261; 0.9133 0.2515 0.3261; 0.8086 0.7484 0.1087; 0.8001 0.2484 0.1087; 0.7183 0.5013 0.4365; 0.6087 0.5023 0.2175; 0.5000 0.5030 0.0000"}}, "notes_on_the_results": {"doubts": ["The cell has a polar distortion in r²SCAN+rVV10 and PBEsol but not in the LDA, so their static permittivities lie on opposite sides of a polar instability.", "In r²SCAN+rVV10 and PBEsol the cell is polar, so its permittivity may be a frozen ferroelectric's, and far from that at room temperature.", "In r²SCAN+rVV10 a vibration is so flat that the space group, and the directions of any tilts or polarisation, aren't settled."]}, "run_times": ["a search with the learned potential PET-MAD, 2 runs (44 atoms): 270 to 276 s each on 16 vCPUs (AMD EPYC).", "PBEsol relaxation in VASP, 9 runs (44 atoms): 732 to 1,536 s each on 32 vCPUs (AMD EPYC).", "PBEsol forces on displaced atoms in VASP, 35 runs (44 atoms): 1,015 to 4,051 s each on 32 vCPUs (AMD EPYC, Intel Xeon).", "r²SCAN+rVV10 relaxation in VASP, 3 runs (44 atoms): 3,967 to 5,275 s each on 32 vCPUs (AMD EPYC).", "PBEsol permittivity and Born charges by perturbation theory in VASP, 3 runs (44 atoms): 3,959 to 8,264 s each on 32 vCPUs (AMD EPYC, Intel Xeon).", "r²SCAN+rVV10 forces on displaced atoms in VASP, 25 runs (44 atoms): 824 to 2,172 s each on 32 vCPUs (AMD EPYC, Intel Xeon).", "r²SCAN+rVV10 relaxation under constant forces in VASP, 3 runs (44 atoms): 1,326 to 3,053 s each on 32 vCPUs (AMD EPYC, Intel Xeon).", "r²SCAN+rVV10 levels on a fine mesh in VASP (44 atoms): 806 s on 32 vCPUs (AMD EPYC).", "PBEsol relaxation under constant forces in VASP, 3 runs (44 atoms): 655 to 1,318 s each on 32 vCPUs (AMD EPYC).", "PBEsol levels on a fine mesh in VASP, 3 runs (44 atoms): 337 to 462 s each on 32 vCPUs (AMD EPYC, Intel Xeon).", "LDA relaxation in VASP, 2 runs (44 atoms): 873 to 1,657 s each on 32 vCPUs (AMD EPYC, Intel Xeon).", "LDA forces on displaced atoms in VASP, 9 runs (44 atoms): 892 to 2,112 s each on 32 vCPUs (AMD EPYC, Intel Xeon).", "LDA permittivity and Born charges by perturbation theory in VASP (44 atoms): 7,229 s on 32 vCPUs (Intel Xeon).", "LDA relaxation under constant forces in VASP (44 atoms): 1,357 s on 32 vCPUs (AMD EPYC).", "LDA levels on a fine mesh in VASP (44 atoms): 548 s on 32 vCPUs (AMD EPYC).", "HSE06 single point in VASP, 2 runs (44 atoms): 2,619 to 2,710 s each on 32 vCPUs (AMD EPYC).", "dielectric-dependent hybrid single point in VASP (44 atoms): 2,453 s on 32 vCPUs (AMD EPYC)."]}